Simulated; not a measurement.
{"formula": "ZnAl2SeS3", "space_group": "P1", "property": "orbital make-up of the electronic states", "method": {"name": "r²SCAN, with Löwdin's projections of the states", "program": "our DFT code", "known_error": "In our tests on 61 crystals, our DFT code and VASP agreed within 0.05 eV on a centre and 1 point on a share nine times in ten, but another choice of orbitals often changes a share by 10 to 60% of itself, and typically moves a centre by 0.1 eV, or by 0.3 for an early metal's d and 0.7 for a metal's p."}, "notes": ["Our DFT code projects the states on free atoms' orbitals, made orthogonal by Löwdin's method, and our own script averages over energy, so counts and shares are approximate.", "A shell's centre is the mean energy of the middle 80% of its filled states, over all its element's atoms, and its marks are the means around their 10% and 90% points. Its count includes its share of the bonds, so a formally empty shell has one too.", "In our tests against measurement (in arXiv:1505.05245 and arXiv:2007.11150), r²SCAN put the d states of Zn and Cd 1.6 to 3.2 eV too high.", "Energies are from the valence-band top, and states are counted down to −17 eV. A shell may have gaps between its marks, so its centre is a mean and needn't be a level. Weight in a distant band can pull a mark far out, and the centre too.", "The shares of the highest filled and the lowest empty state are means over any states that are degenerate with them. Those within 0.3 eV can differ, since a flatter band nearby can outweigh that state.", "These states are calculated without spin–orbit coupling, which would split Se 4p.", "The remaining notes are on the crystal's structure and ground state.", "The gap in r²SCAN is typically 20 to 30% too narrow, by our tests."], "caution": "Some of these results are doubtful; see the notes after them.", "structure": {"cell": {"a": 5.372, "b": 5.39, "c": 6.426, "alpha": 113.88, "beta": 114.01, "gamma": 90.69}, "sites": [["Zn", "1a", 0, 0, 0], ["Al", "1a", 0.5086, 0.491, 0.0001], ["Al", "1a", 0.7641, 0.2562, 0.5094], ["Se", "1a", 0.3849, 0.8654, 0.2738], ["S", "1a", 0.1333, 0.1308, 0.7469], ["S", "1a", 0.6261, 0.6108, 0.747], ["S", "1a", 0.875, 0.3784, 0.2555]], "relaxed_in": "r²SCAN", "starting_structure": "a calculated one from the Open Quantum Materials Database"}, "values": {"filled_shells": {"Zn 3d": {"electrons_per_atom": 10.0, "centre_eV": -6.04, "lower_mark_eV": -6.2, "upper_mark_eV": -5.3}, "Al 3p": {"electrons_per_atom": 1.6, "centre_eV": null, "lower_mark_eV": null, "upper_mark_eV": -1.6}, "Se 4p": {"electrons_per_atom": 4.7, "centre_eV": -1.87, "lower_mark_eV": -4.6, "upper_mark_eV": -0.3}, "S 3p": {"electrons_per_atom": 4.9, "centre_eV": -2.38, "lower_mark_eV": -5.1, "upper_mark_eV": -0.5}}, "shares_within_0.3_eV_of_the_valence_band_top_percent": {"S 3p": 49, "Se 4p": 44, "Al 3p": 2, "Zn 3d": 1, "the rest": 4}, "shares_within_0.3_eV_of_the_conduction_band_bottom_percent": {"Al 3p": 42, "S 3p": 7, "Se 4p": 2, "the rest": 49}, "shares_of_the_highest_filled_state_percent": {"Se 4p": 56, "S 3p": 37, "Al 3p": 1, "Zn 3d": 1, "the rest": 4}, "shares_of_the_lowest_empty_state_percent": {"Al 3p": 17, "S 3p": 8, "Se 4p": 2, "the rest": 74}}, "ground_state": {"method": "r²SCAN", "program": "our DFT code", "energy_above_hull_meV_per_atom": 8, "magnetic_order": "none"}, "notes_on_the_results": {"notes": ["Part of Al 3p lies far down, among the s bands, which pull its lower mark down to −12.6 eV, and can pull its centre too, which comes out at −6.10 eV, so neither is given as a value.", "The rest of the states lies in shells that aren't named, such as most elements' outer s, or in no orbital, as between the atoms. At the conduction-band bottom it is so large that the named shells are a poor description. Most metals' empty p shells aren't projected on, so their neighbours' counts and shares take in part of that weight."]}, "run_times": {"this_property": ["Our DFT code, r²SCAN single point with density of states (7 atoms, 150 k-points, 1,584-point k-mesh for the density of states): 32 s on 16 vCPUs (AMD EPYC)."]}}